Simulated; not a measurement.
{"formula": "SrLaNi4Si2", "space_group": "P-6m2", "property": "optical response and colour of a metal", "method": {"name": "r²SCAN", "program": "dft", "known_error": "In our tests on 21 metals, its reflectance near 633 nm missed the measured one by 4 percentage points in the median, but by 19 to 28 in copper, TiN and AuAl₂, and in an earlier test by 38 in VN."}, "notes": ["The spectrum is that of independent particles, without local fields or spin–orbit coupling. The free electrons' damping isn't calculated, but taken as 0.1 eV. The transitions between bands are smeared by 0.1 eV, and their lifetimes, which would smooth peaks and dips, are left out.", "A reflectance is a flat surface's at normal incidence, and the colour is that of its mirror reflection in daylight. They and ε are means over polarisations. The film is free-standing and has that mean ε, and the sunlight is AM1.5G. The sphere is far smaller than the wavelength, and a value for a range is a mean over photon energy.", "r²SCAN misplaces the f levels of La, so the transitions from or to them are unreliable.", "The lowest plasmon is taken as the first energy at which ε₁ rises through zero with an ε₂ under 2, or under 5 if that zero is sharp. The strongest peak of energy loss can lie far higher. Over 8 eV ε₁ often grazes zero, so the plasmon can be many eV wide, and another zero could have counted. Its energy hasn't been tested against measurement."], "values": {"unscreened_plasma_energy_of_free_electrons_eV": 5.15, "least_unscreened_plasma_energy_over_polarisations_eV": 2.05, "polarisation_of_plasmon_and_onset": "across c", "lowest_plasmon_eV": 12.69, "interband_onset_eV": null, "reflectance_percent": {"450 nm": 44, "550 nm": 51, "633 nm": 50, "650 nm": 51}, "permittivity_at_633_nm": {"ε1": -1.6, "ε2": 12}, "interband_ε2": {"0.5 eV": 27, "0.75 eV": 27, "1 eV": 16, "1.25 eV": 16, "1.5 eV": 13, "2 eV": 12, "3 eV": 9.5, "5 eV": 5.9}, "plasmonic_quality_−ε1/ε2_at_633_nm": 0.14, "colour_CIELAB": {"L*": 76, "a*": -1, "b*": 5, "C*": 5}, "sunlight_absorbed_by_an_opaque_piece_percent": 42, "daylight_through_a_10_nm_film_percent": 36, "width_of_hyperbolic_range_eV": 0.25, "absorption_of_a_small_sphere_in_water_um2_per_um3": {"400 to 700 nm": 23, "700 to 1350 nm": 6.5}, "mean_interband_ε2_from_800_to_2500_nm": 19}, "structure": {"cell": {"a": 4.013, "c": 10.254}, "sites": [["Sr", "1a", 0, 0, 0], ["La", "1d", "1/3", "2/3", 0.5], ["Ni", "2g", 0, 0, 0.2947], ["Ni", "2h", "1/3", "2/3", 0.2191], ["Si", "2i", "2/3", "1/3", 0.2549]], "relaxed_in": "r²SCAN", "starting_structure": "a calculated one from the Open Quantum Materials Database"}, "ground_state": {"method": "r²SCAN", "program": "dft", "energy_above_hull_meV_per_atom": 15, "magnetic_order": "none"}, "notes_on_the_results": {"notes": ["The free electrons' plasma energy is 5.15 eV (6.1 across c and 2.1 along c). The plasmon is given for light polarised across c, where the crystal conducts best. That polarisation's ε₁ first rises through zero at 4.05 eV, but with an ε₂ of 5.1 that is too damped to count as a plasmon. The lowest zero that is sharp, or has little loss, is the plasmon at 12.69 eV.", "For light polarised across c, the ε₂ of the transitions between bands is already over 1 at 0.3 eV, the lowest energy that is looked at, so no onset is given. A clear window, in which it stays under 1 just above the plasmon, is looked for only where the plasmon lies under 5 eV.", "At 633 nm, by axis, ε is −4.0 + 11i across c and 3.1 + 13i along c. Depending on the polarisation, it reflects 53% across c and 43% along c, a contrast of 10 points.", "The absorption of a small sphere of it in water has no strong, clear peak between 0.5 and 5 eV, but rises to 61 μm² per μm³ by 5 eV. The sphere's plasmon needs ε₁ near −3.5 and a small ε₂.", "From 0.80 eV to 1.05 eV the crystal is hyperbolic: ε₁ is negative for one polarisation and positive for another, and in both larger in size than ε₂. The loss matters least at 0.92 eV, where ε is −46 + 24i across c and 19 + 14i along c. Its lower end is set by the positive ε₁, and just beyond it ε is 14 + 14i along c. Its upper end is set by the positive ε₁, and just beyond it ε is 21 + 22i along c."]}, "run_times": {"this_property": ["r²SCAN single point with independent-particle optics (8 atoms, 605 k-points, 132 bands, k·p interpolation between the k-points): 1.8 min on 4 vCPUs (AMD EPYC)."]}}